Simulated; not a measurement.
{"formula": "HfWSi", "space_group": "Pnma", "property": "surface energy and work function", "of": {"face": "(0 0 1)", "termination": "Hf, with Si at 0.22 Å beneath it as cut"}, "method": {"name": "r²SCAN on a slab", "program": "dft", "known_error": "In our r²SCAN tests, work functions were 0.2 eV too low on average and up to 0.7 (37 faces of 16 crystals), and five elements' mean surface energies within 21% of measurement; compounds' are untested."}, "notes": ["The surface stress is rough: in our test on one face of a metal, it went from 0.8 to 1.9 N/m with the mesh and the thickness.", "The cut breaks 24.8 Hf–W (3.08 to 3.27 Å), 16.5 Hf–Si (2.74 Å) and 8.3 W–Si (2.59 Å) bonds per nm², for the two new faces together.", "The slab is bare and stoichiometric. A learned potential (PET-OMat) chose its cut and starting positions, from which r²SCAN relaxed it. A reconstruction may have been missed, and no other thickness was tried.", "The values leave out spin–orbit coupling."], "structure": {"cell": {"a": 6.905, "b": 3.502, "c": 8.158}, "sites": [["Hf", "4c", 0.0417, 0.25, 0.1668], ["W", "4c", 0.1332, 0.25, 0.5605], ["Si", "4c", 0.2564, 0.25, 0.86]], "relaxed_in": "r²SCAN", "starting_structure": "a calculated one from the Materials Project", "slab": {"atoms": 24, "thickness_A": 16.3, "surface_cell": {"a": 3.5, "b": 6.9, "gamma": 90.0}}}, "values": {"surface_energy_J_per_m2": 2.67, "work_function_eV": 4.35, "tensile_surface_stress_averaged_over_directions_N_per_m": 2.7, "outer_atoms_move_out_from_slab_middle_A": {"Hf": -0.14}}, "ground_state": {"method": "r²SCAN", "program": "dft", "energy_above_hull_meV_per_atom": 0, "magnetic_order": "none"}, "run_times": {"this_property": ["The learned potential PET-OMat, first guess at the structure, which DFT may not use (12 atoms): 10 s on 4 vCPUs (Intel Xeon).", "The learned potential PET-OMat, screening and relaxations of candidate slabs, 4 runs (at most 112 atoms): from 38 s (1 face) to 2.8 min (14 faces) on 16 vCPUs, summing to 5.0 min.", "r²SCAN relaxation in a fixed cell, 3 runs (24 atoms, cell with vacuum): from 33 s (44 k-points, 6 steps) to 48 s (66 k-points, 6 steps) on 16 vCPUs (AMD EPYC), summing to 2.0 min.", "r²SCAN single point, 4 runs: from 19 s (12 atoms, 1,120 k-points) to 40 s (24 atoms, 112 k-points, cell with vacuum) on 16 vCPUs (AMD EPYC), summing to 2.1 min.", "r²SCAN single point (12 atoms, 1,248 k-points): 32 s on 16 vCPUs (AMD EPYC).", "r²SCAN single point (12 atoms, 1,024 k-points): 36 s on 4 vCPUs (AMD EPYC 9R45).", "Together these used 2.6 vCPU-hours.", "These runs were for 3 cuts of its faces together."]}}